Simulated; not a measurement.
{"formula": "Cs2TiS3", "space_group": "Cmcm", "property": "effective masses", "method": {"name": "r²SCAN+rVV10 without spin–orbit coupling or phonons, as the bare bands' conductivity masses, averaged over each edge's carriers at 300 K", "program": "The DFT code and BoltzTraP2 26.3.1", "known_error": "In our tests against HSE06 with spin–orbit coupling, r²SCAN's mean masses were 8% off for the electrons of 12 semiconductors and 13% off for the holes of nine, which were mostly too light."}, "notes": ["A carrier's mass is the harmonic mean over directions.", "The distance to the next band is the least at one k-point, among the states within 0.1 eV of the edge.", "Values are capped at 50 mₑ. A heavier mass is only rough, and the interpolation's noise can make it far too light.", "Coordinates of k are in the reciprocal axes of the conventional cell.", "The remaining notes are on the crystal's structure and ground state.", "The gap in r²SCAN+rVV10 is typically 20 to 30% too narrow, by our tests."], "values": {"electron_mass_mₑ": 1.1, "electron_masses_by_direction_mₑ": {"along c": 0.39, "along a": 15, "along b": 17}, "electron_density_of_states_mass_mₑ": 2.8, "effective_density_of_conduction_states_at_300_K_per_cm3": 1.2e+20, "conduction_bottom_at": "zone-boundary point k = (1, 0, 0)", "distance_to_the_next_conduction_band_eV": 0.71, "hole_mass_mₑ": 0.88, "hole_masses_by_direction_mₑ": {"along c": 0.31, "along b": 8.2, "along a": "over 50"}, "hole_density_of_states_mass_mₑ": 3.6, "effective_density_of_valence_states_at_300_K_per_cm3": 1.7e+20, "valence_top_at": "zone-boundary point k = (1, 0, 0)", "distance_to_the_next_valence_band_eV": 0.0}, "structure": {"cell": {"a": 12.481, "b": 9.032, "c": 6.523}, "sites": [["Cs", "8g", 0.1552, 0.1609, 0.25], ["Ti", "4c", 0, 0.5786, 0.25], ["S", "4c", 0, 0.8254, 0.25], ["S", "8e", 0.3712, 0, 0]], "relaxed_in": "r²SCAN+rVV10", "starting_structure": "a calculated one from the Materials Project"}, "ground_state": {"method": "r²SCAN+rVV10", "program": "dft", "energy_above_hull_meV_per_atom": 0, "magnetic_order": "none"}, "notes_on_the_results": {"notes": ["Holes, whose edge lies at the zone-boundary point k = (1, 0, 0): 0.31 mₑ along c, 8.18 along b and 62 along a, with a harmonic mean of 0.88. Their density-of-states mass, with all bands and valleys, is 3.58 mₑ. At the edge's own wavevector, the next band lies 0.08 eV lower. Among the states within 0.1 eV of the edge, that vertical distance falls to zero."]}, "run_times": {"this_property": ["r²SCAN+rVV10 single point with band energies, 6 runs (12 atoms, 36 k-points): from 7 s (bands at 36 k-points) to 39 s (bands at 320 k-points) on 16 vCPUs (Intel Xeon), summing to 96 s.", "r²SCAN+rVV10 single point with band energies (12 atoms, 36 k-points, bands at 1 k-point): 11 s on 4 vCPUs (Intel Xeon).", "BoltzTraP2, band interpolation and Boltzmann transport (12 atoms, 4 bands, 621 irreducible k-points): 14 s on 4 vCPUs (AMD EPYC).", "Together these used 27 vCPU-minutes."]}}